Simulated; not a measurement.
{"formula": "Sr2Mg5As3N2", "space_group": "I4/mmm", "property": "Bader charges", "method": {"name": "r²SCAN, with Bader's analysis of the density", "program": "our DFT code", "known_error": "In our tests on over 100 crystals, our DFT code's and VASP's mean charges of an element differed by 0.01 e in the median, and by about 0.3 e at most, in perchlorates, where our DFT code's match a calculation with all the electrons."}, "notes": ["Sites are numbered by element in the order of the structure's list, and are given only where an element's atoms differ by 0.05 e or more.", "A Bader charge is not an oxidation state: in a salt it's usually smaller, and in an alloy it also counts how the atoms share the space.", "Our own script averages the atoms' charges, and gives any maximum of the density on a bond between two like atoms of a non-metal or metalloid to those atoms.", "Electrons between the atoms, as in an electride, count as an atom's unless the density has a maximum there."], "values": {"mean_charges_e": {"Sr": 1.38, "Mg": 1.66, "As": -2.1, "N": -2.38}, "charges_of_unlike_sites_e": {"As1": -2.23, "As2": -2.04}, "mean_basin_volumes_Å3": {"Sr": 19.2, "Mg": 5.8, "As": 39.4, "N": 19.8}}, "structure": {"cell": {"a": 4.291, "c": 24.436}, "sites": [["Sr", "4e", 0, 0, 0.1934], ["Mg", "2a", 0, 0, 0], ["Mg", "8g", 0, 0.5, 0.0876], ["As", "2b", 0, 0, 0.5], ["As", "4e", 0, 0, 0.331], ["N", "4e", 0, 0, 0.0844]], "relaxed_in": "r²SCAN", "starting_structure": "a calculated one from the Alexandria database"}, "ground_state": {"method": "r²SCAN", "program": "our DFT code", "energy_above_hull_meV_per_atom": 103, "magnetic_order": "none"}, "run_times": {"this_property": ["Our DFT code, r²SCAN single point with Bader charges (12 atoms, 400 k-points): 24 s on 4 vCPUs (AMD EPYC)."]}}